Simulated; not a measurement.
{"formula": "CsScMo2O8", "space_group": "P-3m1", "property": "point defect", "of": {"defect": "interstitial O"}, "method": {"name": "HSE06 supercell at one k-point, with the atoms held where r²SCAN left them after a search in PBEsol, and corrected for its size", "program": "VASP 6.6.1, with our DFT code for the band gap and the permittivities, and pydefect 0.10.1 for the correction"}, "notes": ["Charges from +2 to −2 were calculated, in a supercell of 48 atoms whose images lie 10.0 Å apart. There, at one mean-value k-point, away from Γ, VASP relaxed 16 defect structures with PBEsol, and then, with r²SCAN, the best at each charge that the defect held. A relaxation stops, often at its first step in the second functional, once it is predicted to gain under 4 meV more in the first or 8 meV in the second, and that gain is counted. One that runs out of steps may have up to 50 meV left. The size correction (after Kumagai and Oba) uses a static permittivity of 5.5 to 8.4 by axis.", "Each charge's spin was chosen at a k-point that splits degenerate levels, and in PBEsol unless another came close there, so a higher one may be the true one. Only its likeliest places were calculated, so a lower one may have been missed. Only the nearest neighbours are listed, so longer bonds may be left out.", "The remaining notes are on the crystal's structure and ground state.", "In a wide-gap oxide of Ti, V, Nb, Ta, Mo or W, the gap in r²SCAN is typically 0 to 15% below the measured edge of absorption, by our tests."], "caution": "Some of these results are doubtful; see the notes after them.", "values": {"host_band_gap_eV": 5.21, "stable_charges": [2, 1, 0, -1, -2], "transition_levels": [{"charges": "+2/+1", "above_valence_band_eV": 0.59, "below_conduction_band_eV": 4.61}, {"charges": "+1/0", "above_valence_band_eV": 1.57, "below_conduction_band_eV": 3.63}, {"charges": "0/-1", "above_valence_band_eV": 3.66, "below_conduction_band_eV": 1.54}, {"charges": "-1/-2", "above_valence_band_eV": 3.71, "below_conduction_band_eV": 1.49}]}, "structure": {"cell": {"a": 5.837, "c": 8.083}, "sites": [["Cs", "1a", 0, 0, 0], ["Sc", "1b", 0, 0, 0.5], ["Mo", "2d", "1/3", "2/3", 0.2777], ["O", "2d", "1/3", "2/3", 0.0646], ["O", "6i", 0.1662, 0.8338, 0.3464]], "relaxed_in": "r²SCAN", "starting_structure": "a calculated one from the Materials Cloud three-dimensional crystals database, as copied in the data set Massive Atomic Diversity"}, "ground_state": {"method": "r²SCAN", "program": "our DFT code", "energy_above_hull_meV_per_atom": 0, "magnetic_order": "none"}, "notes_on_the_results": {"notes": ["VASP then ran HSE06 on five of the defect's structures and on the perfect cell, with the atoms held. Those are the states that were stable in r²SCAN or might become so, and the hybrid hasn't tested any other charge. The valence-band top is the perfect cell's highest level, moved by r²SCAN's step from its k-point to the true top, and the gap of 5.2 eV is HSE06's by our DFT code.", "As the Fermi level rises through the gap, the defect's charge goes from +2 to +1, then 0, then −1, then −2. (+2/+1) lies 0.59 eV above the valence-band top and 4.61 eV below the conduction-band bottom. (+1/0) lies 1.57 eV above the valence-band top and 3.63 eV below the conduction-band bottom. (0/−1) lies 3.66 eV above the valence-band top and 1.54 eV below the conduction-band bottom. (−1/−2) lies 3.71 eV above the valence-band top and 1.49 eV below the conduction-band bottom.", "Counting from the valence-band top, the study from r²SCAN's energies, in the same gap, has (+2/+1) at 0.50 eV; (+1/0) at 1.55 eV; (0/−1) at 3.34 eV; (−1/−2) at 3.52 eV.", "At a charge of −2, it has 2 Mo at 1.97 to 2.33 Å and 1 Sc at 2.10 Å, and 2 O atoms have moved 0.8 to 1.0 Å off their sites. At a charge of −1, with one unpaired electron and 92% of the atoms' spin on two O, it has 1 Mo at 1.95 Å, 1 O at 2.05 Å and 1 Sc at 2.14 Å, and one O atom has moved 0.9 Å away from it. At a charge of 0, it has 1 O at 1.51 Å. At a charge of +1, with one unpaired electron and 94% of the atoms' spin on two O, it has 1 O at 1.38 Å. At a charge of +2, it has 2 O at 1.43 to 1.49 Å, and 2 O atoms have moved 0.7 Å off their sites.", "At a charge of +1, HSE06 leaves a force of 2.3 eV/Å, net of any in the perfect cell, on an atom, so that state might gain up to some tenths of an eV by relaxing.", "The charge −1 is stable by only 0.02 eV, which is within this method's error, so it may not be stable at all. In the study in r²SCAN, the last hole at a charge of +2 is bound hardly more deeply, if at all, than one that traps itself in the perfect crystal, which gains 0.67 eV with its self-interaction avoided. So it may belong or pass to the host, and that charge may not be stable. In such a compound of Mo, HSE06's gap may be too wide as well as too narrow, and the levels' depths err with it."], "on_the_method": {"known_error": "This sort of defect wasn't checked systematically, but donors' levels deeper than 0.1 eV were 0.3 eV from measured ones on average, and anion vacancies' 0.5 eV."}}, "run_times": {"this_property": ["Our DFT code, r²SCAN single point (12 atoms, 48 k-points): 6 s on 4 vCPUs (AMD EPYC).", "Our DFT code, HSE06 single point (12 atoms, 36 k-points): 18 s on 16 vCPUs (AMD EPYC).", "Our DFT code, r²SCAN single point with band energies (12 atoms, 100 k-points, bands at 4 k-points): 7 s on 4 vCPUs (AMD EPYC).", "Our DFT code, r²SCAN DFPT Γ-point phonons, permittivity and Born charges with their ground state (12 atoms, 48 k-points, further k-points of its own for the field's response): 25 s on 16 vCPUs (AMD EPYC).", "pydefect, finite-size charge corrections, 19 runs: 2 to 4 s each on 4 vCPUs, summing to 45 s.", "Its runs, timed or not, include those on the perfect crystal, and the semilocal search for the defect's structures."]}}